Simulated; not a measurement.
{"formula": "Nb5Mo4Pt", "space_group": "P4/mmm", "property": "Bader charges", "method": {"name": "r²SCAN, with Bader's analysis of the density", "program": "our DFT code", "known_error": "In our tests on over 100 crystals, our DFT code's and VASP's mean charges of an element differed by 0.01 e in the median, and by about 0.3 e at most, in perchlorates, where our DFT code's match a calculation with all the electrons."}, "notes": ["Sites are numbered by element in the order of the structure's list, and are given only where an element's atoms differ by 0.05 e or more.", "A Bader charge is not an oxidation state: in a salt it's usually smaller, and in an alloy it also counts how the atoms share the space.", "Our own script averages the atoms' charges, and gives any maximum of the density on a bond between two like atoms of a non-metal or metalloid to those atoms.", "Electrons between the atoms, as in an electride, count as an atom's unless the density has a maximum there.", "The values leave out spin–orbit coupling."], "structure": {"cell": {"a": 3.243, "c": 15.918}, "sites": [["Nb", "1a", 0, 0, 0], ["Nb", "2g", 0, 0, 0.2009], ["Nb", "2g", 0, 0, 0.3971], ["Mo", "2h", 0.5, 0.5, 0.1004], ["Mo", "2h", 0.5, 0.5, 0.3031], ["Pt", "1d", 0.5, 0.5, 0.5]], "relaxed_in": "r²SCAN", "starting_structure": "a calculated one from the Alexandria database"}, "values": {"mean_charges_e": {"Nb": 0.74, "Mo": -0.56, "Pt": -1.46}, "charges_of_unlike_sites_e": {"Nb1": 0.59, "Nb2": 0.61, "Nb3": 0.95, "Mo1": -0.59, "Mo2": -0.53}, "mean_basin_volumes_Å3": {"Nb": 14.7, "Mo": 18.2, "Pt": 21.1}}, "ground_state": {"method": "r²SCAN", "program": "our DFT code", "energy_above_hull_meV_per_atom": 47, "magnetic_order": "none"}, "run_times": {"this_property": ["Our DFT code, r²SCAN single point with Bader charges (10 atoms, 512 k-points): 35 s on 4 vCPUs (AMD EPYC)."]}}